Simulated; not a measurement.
{"formula": "C11H8N4O7", "space_group": "P-1", "property": "relaxed structure and formation energy", "method": {"name": "r²SCAN+rVV10", "program": "dft", "known_error": "On molecular and organic crystals with hydrogen in our tests, none with a Hubbard U, it put 14 formation energies 0.1 eV per atom below their measured enthalpies, and made volumes 5% too small, on average. Its competing phases and elements may have used any of our builds. Put on one zero, their energies agreed within 0.13 meV per atom in nine of ten, but about one magnetic run in fifty ended in another state."}, "notes": ["The hull is built from a list of measured and predicted phases of these elements, in the same method. Most of those were relaxed by a learned potential and then loosely by DFT, which in a few left the potential's cell as it was.", "The formation energy leaves out zero-point energy, which matters with so much hydrogen, and in our tests those of compounds rich in N–H bonds lay 0.06 to 0.19 eV per atom below their measured enthalpies.", "The cohesive energy is relative to free atoms, and not to free molecules.", "An organic compound can lie far above the hull and still keep, since its bonds change only over high barriers.", "The groups are judged by their atoms' distances, and leave out bonds to metals.", "A label such as C1 counts that element's sites, in the structure's order.", "The formation energy is relative to graphite, H₂ molecules, O₂ molecules and N₂ molecules.", "Our list of phases has no other structure of this formula, so none was compared.", "In a crystal of molecules, the gap in r²SCAN+rVV10 was typically 35 to 45% narrower than by G₀W₀ in our tests."], "caution": "Some of these results are doubtful; see the notes after them.", "values": {"formation_energy_eV_per_atom": -0.147, "energy_above_hull_meV_per_atom": 529, "cohesive_energy_eV_per_atom": 4.9, "band_gap_eV": 2.04, "gap_is_direct": false, "least_direct_gap_eV": 2.09, "density_g_per_cm3": 1.72, "volume_Å3_per_atom": 9.92, "magnetic_order": "none", "covalent_groups_of_non_metals_per_formula_unit": {"C6H2N3O7": 1, "C5H6N": 1}, "dimensions_of_bonding": 0, "is_polar": false, "nearest_neighbours_Å": {"H–N": 1.04, "C–H": 1.08, "O–N": 1.23, "C–O": 1.24, "C–C": 1.37}, "neighbours": {"C1, C4 and C5": "2 C at 1.37 to 1.46 Å and 1 N at 1.43 to 1.45 Å", "C2, C3, C7, C8 and C9": "1 H at 1.08 Å and 2 C at 1.37 to 1.39 Å (C–C–C 119 to 120°)", "C6": "1 O at 1.24 Å and 2 C at 1.46 Å", "C10 and C11": "1 H at 1.08 Å, 1 N at 1.34 Å and 1 C at 1.38 Å (N–C–C 119 to 120°)", "H1, H2, H3, H4, H5, H6 and H8": "1 C at 1.08 Å", "H7": "1 N at 1.04 Å, facing 1 O at 1.79 Å (N–H···O 142°)", "O1, O2, O3, O4, O5 and O7": "1 N at 1.23 Å", "O6": "1 C at 1.24 Å", "N1, N2 and N3": "2 O at 1.23 Å (123 to 124° apart) and 1 C at 1.43 to 1.45 Å", "N4": "1 H at 1.04 Å and 2 C at 1.34 Å (C–N–C 123°)"}, "lowest_mixture_of_other_formulas": [{"formula": "C3H3O3N3", "space_group": "C2/c", "share_of_atoms": 0.4, "formation_energy_eV_per_atom": -0.711, "structure_is_from": "the Materials Project"}, {"formula": "NH4HCO3", "space_group": "Pccn", "share_of_atoms": 0.333, "formation_energy_eV_per_atom": -0.965, "structure_is_from": "the Materials Project"}, {"formula": "C", "share_of_atoms": 0.217}, {"formula": "CO2", "space_group": "Pa-3", "share_of_atoms": 0.05, "formation_energy_eV_per_atom": -1.384, "structure_is_from": "the Materials Project"}], "energy_above_that_mixture_meV_per_atom": 529}, "structure": {"cell": {"a": 6.71, "b": 8.948, "c": 10.059, "alpha": 89.94, "beta": 80.42, "gamma": 87.72}, "sites": [["C", "2i", 0.0044, 0.1543, 0.2484], ["C", "2i", 0.0399, 0.2532, 0.1405], ["C", "2i", 0.0883, 0.0096, 0.2389], ["C", "2i", 0.1505, 0.2023, 0.0212], ["C", "2i", 0.2043, 0.961, 0.1201], ["C", "2i", 0.2404, 0.0515, 0.9985], ["C", "2i", 0.2844, 0.3573, 0.4885], ["C", "2i", 0.33, 0.2044, 0.486], ["C", "2i", 0.3376, 0.4418, 0.3727], ["C", "2i", 0.4287, 0.1393, 0.3678], ["C", "2i", 0.4382, 0.372, 0.2571], ["H", "2i", 0.0232, 0.6332, 0.8508], ["H", "2i", 0.0679, 0.9363, 0.3252], ["H", "2i", 0.2076, 0.4099, 0.5806], ["H", "2i", 0.2873, 0.1366, 0.5742], ["H", "2i", 0.3031, 0.5607, 0.372], ["H", "2i", 0.467, 0.021, 0.3548], ["H", "2i", 0.4437, 0.8307, 0.8276], ["H", "2i", 0.487, 0.4293, 0.1633], ["O", "2i", 0.1576, 0.8881, 0.5367], ["O", "2i", 0.1675, 0.6623, 0.6149], ["O", "2i", 0.169, 0.2656, 0.7978], ["O", "2i", 0.2081, 0.4394, 0.9405], ["O", "2i", 0.3233, 0.7625, 0.2325], ["O", "2i", 0.3444, 0.0109, 0.8897], ["O", "2i", 0.3566, 0.7461, 0.0156], ["N", "2i", 0.114, 0.7957, 0.627], ["N", "2i", 0.1789, 0.3094, 0.9118], ["N", "2i", 0.3003, 0.814, 0.1228], ["N", "2i", 0.4814, 0.2241, 0.2584]], "relaxed_in": "r²SCAN+rVV10", "before_relaxation": {"source": "a measured one from the Crystallography Open Database", "space_group": "P-1", "cell": {"a": 7.23, "b": 8.984, "c": 10.156, "alpha": 89.97, "beta": 80.1, "gamma": 86.38}, "sites": [["C", "2i", 0.0132, 0.1518, 0.2367], ["C", "2i", 0.0484, 0.2474, 0.1296], ["C", "2i", 0.0924, 0.008, 0.2305], ["C", "2i", 0.1604, 0.1954, 0.0149], ["C", "2i", 0.2049, 0.9574, 0.115], ["C", "2i", 0.2488, 0.0457, 0.9952], ["C", "2i", 0.286, 0.3572, 0.485], ["C", "2i", 0.3296, 0.2056, 0.4816], ["C", "2i", 0.3392, 0.4406, 0.3737], ["C", "2i", 0.4236, 0.1418, 0.3662], ["C", "2i", 0.4351, 0.3734, 0.2592], ["H", "2i", 0.004, 0.658, 0.867], ["H", "2i", 0.056, 0.95, 0.305], ["H", "2i", 0.212, 0.404, 0.571], ["H", "2i", 0.295, 0.145, 0.562], ["H", "2i", 0.319, 0.543, 0.377], ["H", "2i", 0.465, 0.036, 0.358], ["H", "2i", 0.471, 0.83, 0.819], ["H", "2i", 0.481, 0.426, 0.177], ["O", "2i", 0.1493, 0.8847, 0.5507], ["O", "2i", 0.1629, 0.6642, 0.6328], ["O", "2i", 0.1889, 0.2603, 0.7946], ["O", "2i", 0.216, 0.4291, 0.9314], ["O", "2i", 0.3011, 0.7549, 0.2277], ["O", "2i", 0.3521, 0.0038, 0.8895], ["O", "2i", 0.3563, 0.7402, 0.017], ["N", "2i", 0.1073, 0.796, 0.6411], ["N", "2i", 0.1916, 0.3009, 0.9043], ["N", "2i", 0.2914, 0.8064, 0.1183], ["N", "2i", 0.4759, 0.2261, 0.2584]]}}, "measured": ["Measured at an unlisted temperature: a = 7.230 Å, b = 8.984 Å, c = 10.156 Å, α = 89.97°, β = 80.10° and γ = 86.38° (Botoshansky et al., Acta Crystallographica B, 1994; COD 2101128). The relaxed volume is 8.2% smaller. In the measured cell, the relaxed fractional coordinates put every atom but H within 0.20 Å of its measured place, and every H within 0.29 Å. A measured place of H is often rough, above all where it was found with X-rays, which hardly see H and put it too near the atom that it is bonded to. One N atom's 2 nearest O in the measured crystal lie at a mean of 1.20 Å, and in the relaxed one the same atoms lie at a mean of 1.23 Å. Either the calculation or the measurement may be at fault, since published coordinates are often much less sure than the cell."], "notes_on_the_results": {"notes": ["DFT reaches this structure both by itself and after a learned potential has taken the relaxation's first steps. No distortion of lower symmetry was looked for, except any that an order of spins or orbitals brings, so the crystal may be unstable against one.", "Its volume ends 8% smaller and its cell's a ends 7% shorter than in the measured structure from which it began. The calculation leaves out thermal and zero-point expansion.", "The strongest bonds, judged by their lengths, form separate C₆H₂O₇N₃ and C₅H₆N groups, and the shortest contact between those is H–O at 1.79 Å. Between atoms other than H it is O–N at 2.69 Å.", "No moments survive from a start with parallel spins.", "The band gap is indirect, from the zone-boundary point k = (0.5, 0, 0) to the zone-boundary point k = (0, 0.5, −0.5). The least direct gap lies at the zone-boundary point k = (0.5, 0.5, 0). Here k is in the reciprocal axes of the conventional cell."]}, "run_times": {"relaxation_and_ground_state": ["The learned potential PET-MAD, first guess at the structure, which DFT may not use (60 atoms): 33 s on 4 vCPUs (AMD EPYC).", "r²SCAN+rVV10 single point, 2 runs (60 atoms, 18 k-points, spin-polarised): 25 to 30 s each on 16 vCPUs (Intel Xeon).", "r²SCAN+rVV10 relaxation, 5 runs (60 atoms): from 14 s (12 k-points, 2 steps) to 62 s (18 k-points, 13 steps) on 16 vCPUs (Intel Xeon), summing to 3.2 min.", "r²SCAN+rVV10 single point with band energies, 2 runs (60 atoms, 18 k-points): 32 s (bands at 67 k-points) and 37 s (bands at 95 k-points) on 16 vCPUs (Intel Xeon).", "Together these used 87 vCPU-minutes."]}}